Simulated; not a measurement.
{"formula": "CsNaCuAs", "space_group": "P2_1/m", "property": "refractive index and optical absorption", "method": {"name": "r²SCAN+rVV10 by independent particles, moved to HSE06's gap, without excitons, local fields, phonons or spin–orbit coupling", "program": "dft", "known_error": "In our tests on 54 crystals with direct gaps over 1.2 eV, it missed the refractive index measured below the gap by 3% on average, while Abbe numbers were about a quarter too high, and absorption near the edge was often only half the measured."}, "notes": ["The onsets share the error of HSE06's gap. In our tests on 80 compounds of Cu or Ag, HSE06 missed the measured gap by 0.35 eV on average, and was usually too narrow."], "caution": "The crystal's structure or ground state is in some doubt; see the notes after the results.", "values": {"refractive_index_at_long_wavelengths": 2.6, "electronic_permittivity": 6.74, "refractive_index_at_589_nm": 2.99, "refractive_index_at_589_nm_by_polarisation": {"at 30° from c": 2.68, "along b": 3.31, "at 40° from a": 3.16}, "birefringence_at_long_wavelengths": 0.531, "birefringence_at_589_nm": 0.636, "abbe_number": null, "onset_of_direct_absorption_at_1_per_μm_eV": 1.69, "onset_above_band_gap_eV": 0.43, "onset_of_direct_absorption_at_10_per_μm_eV": 1.92, "direct_absorption_at_589_nm_per_μm": 14, "efficiency_of_an_ideal_solar_cell_0.5_μm_thick_by_direct_absorption_percent": 19.9}, "structure": {"cell": {"a": 6.668, "b": 5.323, "c": 6.677, "beta": 100.07}, "sites": [["Cs", "2e", 0.4446, 0.25, 0.7891], ["Na", "2e", 0.908, 0.25, 0.5831], ["Cu", "2a", 0, 0, 0], ["As", "2e", 0.17, 0.25, 0.2609]], "relaxed_in": "r²SCAN+rVV10", "starting_structure": "a calculated one from the Open Quantum Materials Database"}, "ground_state": {"method": "r²SCAN+rVV10", "program": "dft", "energy_above_hull_meV_per_atom": 24, "magnetic_order": "none"}, "notes_on_the_results": {"notes": ["Every transition is moved up by 0.68 eV, which makes the least direct gap 1.69 eV, as in HSE06. The band gap in HSE06 is 1.26 eV, and without phonons nothing is absorbed between the two.", "The transition across r²SCAN+rVV10's least direct gap, at Γ, is allowed: its Kane energy 2|p|²/m is 2.73 eV, as a mean over polarisations.", "Some polarisation reaches 1 per μm at 1.69 eV, and at 2.09 eV all of them do, a spread of 0.40 eV. The first polarisation lies along b and the last at 36° from a, 90° apart.", "Up to 9 eV, the mean ε₂, smoothed by 0.1 eV, has peaks of 4.7 at 2.5 eV and 8.3 at 3.6 eV.", "Light of 589 nm lies above the direct gap, so the index there is the real part of a complex one, which we haven't tested and which can change fast with the wavelength. The mean index doesn't rise from 656 nm to 486, where it is 3.27 and 2.80, so it has no Abbe number.", "Sunlight (AM1.5G) offers 37.1 mA/cm² above the band gap of 1.26 eV, of which a film 500 nm thick on a mirror, with no reflection at its front, absorbs 22.7 by direct transitions. With only the radiative loss of a perfect absorber with that gap, a film's efficiency would be 19.9%. With so indirect a gap a real film also absorbs with a phonon's help, as silicon does, and could be far more efficient.", "The remaining notes are on the crystal's structure and ground state.", "At its size, the gap in r²SCAN+rVV10 is typically 20 to 40% too narrow, by our tests, and can be under half the real one."]}, "run_times": {"this_property": ["HSE06 single point with band energies (8 atoms, 75 k-points, bands at 3 k-points): 23 s on 16 vCPUs (Intel Xeon).", "r²SCAN+rVV10 single point with independent-particle optics (8 atoms, 128 k-points, 94 bands, k·p interpolation between the k-points): 95 s on 4 vCPUs (Intel Xeon).", "r²SCAN+rVV10 single point with independent-particle optics (8 atoms, 128 k-points, 1 k-point for the optics, 14 empty bands): 55 s on 4 vCPUs (Intel Xeon).", "Together these used 16 vCPU-minutes."]}}